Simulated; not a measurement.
{"formula": "Mg2ZnTe3", "space_group": "Cc", "property": "large polarons", "method": {"name": "r²SCAN+rVV10, by Fröhlich's model and Feynman's solution of it, from the band masses, the Born charges and the vibrations at Γ, with the response to a field in r²SCAN", "program": "dft", "known_error": "In our tests on six simple semiconductors and halides, the electrons' coupling lay within 20% of the value that follows from measurements in five (listed by Devreese, arXiv:cond-mat/0004497) and was half of it in CuCl (whose measured phonon we took from memory), and holes, edges of d or f bands and compounds of Pb, Bi or Po weren't tested."}, "notes": ["Spin–orbit coupling is left out. Where an edge is made of the levels of Te, other than s levels, it can change that carrier's mass severalfold, and the other values change with the mass.", "Masses are in electron masses, at the polar phonons' energy from each band edge, and α is the Fröhlich coupling. The model leaves out short-range forces, which can trap a carrier whatever its α.", "The remaining notes are on the crystal's structure and ground state.", "The gap in r²SCAN+rVV10 is typically 20 to 30% too narrow, by our tests.", "With spin–orbit coupling a gap in r²SCAN+rVV10 is usually too narrow, so it needn't be nearer the real one than the gap without."], "structure": {"cell": {"a": 7.737, "b": 13.444, "c": 7.714, "beta": 109.17}, "sites": [["Mg", "4a", 0, 0.0841, 0], ["Mg", "4a", 0.0006, 0.253, 0.5006], ["Zn", "4a", 0.0012, 0.4199, 0.0014], ["Te", "4a", 0.3633, 0.4159, 0.1189], ["Te", "4a", 0.3799, 0.2421, 0.6199], ["Te", "4a", 0.3824, 0.077, 0.1364]], "relaxed_in": "r²SCAN+rVV10", "starting_structure": "a calculated one from the Alexandria database"}, "values": {"electron_frohlich_coupling": 0.452, "electron_polaron_binding_meV": 14, "electron_polaron_mass_m_e": 0.19, "hole_frohlich_coupling": 0.994, "hole_polaron_binding_meV": 32, "hole_polaron_mass_m_e": 0.9, "mean_longitudinal_polar_phonon_meV": 31}, "ground_state": {"method": "r²SCAN+rVV10", "program": "dft", "energy_above_hull_meV_per_atom": 14, "magnetic_order": "none"}, "notes_on_the_results": {"notes": ["ε∞ is 5.76 and ε₀ is 8.18, and 1/ε∞ − 1/ε₀, as a mean over directions, is 0.0512. The longitudinal polar modes that screen most lie between 22 and 35 meV.", "Electrons, at Γ: the conductivity mass is 0.18, and α uses ⟨√m⟩² = 0.18. Summed over the polar modes, α is 0.45, and with a mean phonon of 31 meV the length √(ħ/2mω) is 26.2 Å. The polaron is bound by 14.2 meV, and its mass is 0.19.", "Holes, at Γ: the conductivity mass is 0.74, and α uses ⟨√m⟩² = 0.86, over 3 bands. Summed over the polar modes, α is 0.99, and with a mean phonon of 31 meV the length √(ħ/2mω) is 11.9 Å. The polaron is bound by 31.6 meV, and its mass is 0.90. By direction and band, the masses run from about 0.15 to 4.0 or more, so one mass stands for them only roughly. The band is no ellipsoid, and by a rough estimate its warping could change the polaron's mass by a tenth to a fifth.", "Each band within 0.12 eV of an edge is calculated out to 0.4 Å⁻¹ from it, and interpolated smoothly between the calculated directions. The conductivity mass is from the carriers' mean squared speed in those bands, by Boltzmann's weights. Their kT is set to two fifths of the phonons' energy, so that a parabolic band's current would be carried at that energy.", "For the coupling and the range of masses, a band is taken as a parabola in each direction, which understates α and the polaron's mass where it flattens further out. Where it doesn't reach the phonons' energy, the parabola is fitted where it comes nearest to that, and is rough. In the coupling, a split-off band counts by its Boltzmann factor at 300 K, or is left out if it's over 0.04 eV away and flat in some direction. A polaron's mass is the conductivity mass times the factor that Feynman's whole solution gives for the ellipsoid that best fits its band."]}, "run_times": {"this_property": ["r²SCAN+rVV10 finite-difference Γ-point phonons with their ground state (12 atoms, 36 k-points): 2.6 min on 16 vCPUs (AMD EPYC).", "r²SCAN DFPT permittivity and Born charges with their ground state (12 atoms, 36 k-points, 36-point k-mesh for the density and further k-points of its own for the field's response): 7.0 min on 4 vCPUs (Intel Xeon Platinum 8259CL).", "r²SCAN+rVV10 single point with band energies (12 atoms, 3×3×3 k-mesh, bands at 105 k-points): 19 s on 16 vCPUs (AMD EPYC).", "r²SCAN+rVV10 single point with band energies (12 atoms, 3×3×3 k-mesh, bands at 169 k-points): 1.7 min on 4 vCPUs (Intel Xeon).", "Together these used 82 vCPU-minutes."]}}